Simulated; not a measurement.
{"formula": "Mg3HfNi8", "space_group": "R3m", "property": "plasma frequency and Fermi velocity", "method": {"name": "r²SCAN", "program": "The DFT code and BoltzTraP2 26.3.1", "known_error": "In our tests on 28 metals, its plasma frequencies missed the measured ones by 13% in the median and were mostly too high, most of all in the magnets Fe and FeSn, at 1.7 and 2.6 times the measured."}, "notes": ["BoltzTraP2 interpolated the bands from 396 irreducible k-points. The sums over the Fermi surface are at 300 K, without spin–orbit coupling. The plasma frequency is Drude's, unscreened. All electrons are taken to have one mean free path λ, which isn't calculated. Correlations that make electrons heavier are left out."], "structure": {"cell": {"a": 4.783, "c": 23.446}, "sites": [["Mg", "3a", 0, 0, 0], ["Mg", "3a", 0, 0, 0.1228], ["Mg", "3a", 0, 0, 0.493], ["Hf", "3a", 0, 0, 0.6196], ["Ni", "3a", 0, 0, 0.309], ["Ni", "3a", 0, 0, 0.8087], ["Ni", "9b", 0.1652, 0.8348, 0.8927], ["Ni", "9b", 0.167, 0.833, 0.3913]], "relaxed_in": "r²SCAN", "starting_structure": "a calculated one from the Alexandria database"}, "values": {"plasma_frequency_eV": 3.88, "rms_fermi_velocity_1e5_m_per_s": 3.2, "resistivity_times_mean_free_path_1e-16_ohm_m2": 10.8, "lowest_plasma_frequency_eV": 3.82, "highest_plasma_frequency_eV": 3.91, "resistivity_times_mean_free_path_along_best_axis_1e-16_ohm_m2": 10.7, "resistivity_times_mean_free_path_along_worst_axis_1e-16_ohm_m2": 10.8}, "ground_state": {"method": "r²SCAN", "program": "dft", "energy_above_hull_meV_per_atom": 4, "magnetic_order": "none"}, "notes_on_the_results": {"notes": ["The plasma frequency is 3.91 eV in the ab plane and 3.82 along c, with a root mean square of 3.88. On their own k-mesh, these sums have 0.73 states per eV and atom at the Fermi level.", "The resistivity times λ is 10.7 × 10⁻¹⁶ Ω m² in the ab plane and 10.8 along c, with a harmonic mean of 10.8."]}, "run_times": {"this_property": ["r²SCAN single point with band energies (12 atoms, 256 k-points, bands at 58 k-points): 30 s on 4 vCPUs (AMD EPYC).", "r²SCAN single point with band energies, 4 runs (12 atoms, 256 k-points): from 20 s (bands at 144 k-points) to 37 s (bands at 396 k-points) on 16 vCPUs (AMD EPYC), summing to 2.0 min.", "BoltzTraP2, band interpolation and Boltzmann transport, 3 runs (12 atoms, 9 bands): from 4 s (58 irreducible k-points) to 5 s (396 irreducible k-points) on 4 vCPUs (AMD EPYC), summing to 13 s.", "Together these used 35 vCPU-minutes."]}}